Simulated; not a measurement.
{"formula": "C8H16Cl5NbO2", "space_group": "P-1", "property": "Bader charges", "method": {"name": "r²SCAN+rVV10, with Bader's analysis of the density", "program": "our DFT code", "known_error": "In our tests on over 100 crystals, our DFT code's and VASP's mean charges of an element differed by 0.01 e in the median, and by about 0.3 e at most, in perchlorates, where our DFT code's match a calculation with all the electrons."}, "notes": ["Sites are numbered by element in the order of the structure's list, and are given only where an element's atoms differ by 0.05 e or more.", "A Bader charge is not an oxidation state: in a salt it's usually smaller, and in an alloy it also counts how the atoms share the space.", "Our own script averages the atoms' charges, and gives any maximum of the density on a bond between two like atoms of a non-metal or metalloid to those atoms.", "The remaining notes are on the crystal's structure and ground state.", "In a crystal of molecules, the gap in r²SCAN+rVV10 was typically 35 to 45% narrower than by G₀W₀ in our tests."], "values": {"mean_charges_e": {"Nb": 2.55, "H": 0.08, "C": 0.18, "O": -1.1, "Cl": -0.6}, "charges_of_unlike_sites_e": {"H1": 0.08, "H2": 0.1, "H3": 0.06, "H4": 0.07, "H5": 0.08, "H6": 0.04, "H7": 0.08, "H8": 0.07, "H9": 0.09, "H10": 0.09, "H11": 0.08, "H12": 0.07, "H13": 0.06, "H14": 0.09, "H15": 0.08, "H16": 0.09, "C1": 0.37, "C2": 0.45, "C3": -0.04, "C4": -0.03, "C5": -0.05, "C6": 0.68, "C7": -0.01, "C8": 0.04, "O1": -1.07, "O2": -1.14, "Cl1": -0.59, "Cl2": -0.57, "Cl3": -0.63, "Cl4": -0.62, "Cl5": -0.61}, "mean_basin_volumes_Å3": {"Nb": 10.5, "H": 6.3, "C": 9.7, "O": 12.9, "Cl": 31.5}}, "structure": {"cell": {"a": 6.539, "b": 8.752, "c": 13.491, "alpha": 86.42, "beta": 89.29, "gamma": 76.56}, "sites": [["Nb", "2i", 0.1531, 0.2199, 0.2275], ["H", "2i", 0.0055, 0.2901, 0.8393], ["H", "2i", 0.0562, 0.0925, 0.8011], ["H", "2i", 0.1002, 0.887, 0.9684], ["H", "2i", 0.1918, 0.6779, 0.9781], ["H", "2i", 0.2158, 0.1415, 0.8959], ["H", "2i", 0.2259, 0.6046, 0.4553], ["H", "2i", 0.2204, 0.7879, 0.5079], ["H", "2i", 0.2177, 0.2461, 0.5669], ["H", "2i", 0.2128, 0.4481, 0.872], ["H", "2i", 0.349, 0.7978, 0.9159], ["H", "2i", 0.3779, 0.5856, 0.3012], ["H", "2i", 0.4041, 0.6225, 0.5514], ["H", "2i", 0.4072, 0.1654, 0.477], ["H", "2i", 0.4063, 0.0751, 0.5994], ["H", "2i", 0.4332, 0.3063, 0.9154], ["H", "2i", 0.4698, 0.4801, 0.8487], ["C", "2i", 0.1258, 0.1831, 0.828], ["C", "2i", 0.1892, 0.7849, 0.9312], ["C", "2i", 0.3221, 0.6786, 0.4835], ["C", "2i", 0.3823, 0.1871, 0.5552], ["C", "2i", 0.3756, 0.3927, 0.8539], ["C", "2i", 0.3832, 0.3125, 0.7607], ["C", "2i", 0.4755, 0.7174, 0.4103], ["C", "2i", 0.4819, 0.6611, 0.3174], ["O", "2i", 0.0895, 0.7758, 0.8412], ["O", "2i", 0.2654, 0.2145, 0.7493], ["Cl", "2i", 0.0168, 0.4295, 0.3317], ["Cl", "2i", 0.0952, 0.0395, 0.3561], ["Cl", "2i", 0.2095, 0.4136, 0.0992], ["Cl", "2i", 0.3134, 0.01, 0.1219], ["Cl", "2i", 0.5041, 0.2072, 0.2823]], "relaxed_in": "r²SCAN+rVV10", "starting_structure": "a measured one from the Crystallography Open Database"}, "ground_state": {"method": "r²SCAN+rVV10", "program": "our DFT code", "energy_above_hull_meV_per_atom": 90, "magnetic_order": "none"}, "run_times": {"this_property": ["Our DFT code, r²SCAN+rVV10 single point with Bader charges (64 atoms, 60 k-points): 31 s on 16 vCPUs (AMD EPYC)."]}}